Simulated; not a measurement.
{"formula": "Sr2PbSnO6", "space_group": "P2_1/c", "property": "Bader charges", "method": {"name": "r²SCAN, with Bader's analysis of the density", "program": "our DFT code", "known_error": "In our tests on over 100 crystals, our DFT code's and VASP's mean charges of an element differed by 0.01 e in the median, and by about 0.3 e at most, in perchlorates, where our DFT code's match a calculation with all the electrons."}, "notes": ["A Bader charge is not an oxidation state: in a salt it's usually smaller, and in an alloy it also counts how the atoms share the space.", "Our own script averages the atoms' charges, and gives any maximum of the density on a bond between two like atoms of a non-metal or metalloid to those atoms.", "The values leave out spin–orbit coupling.", "The remaining notes are on the crystal's structure and ground state.", "The gap of an oxide of Zn, Cd, In or tetravalent Sn in r²SCAN is often half the real one."], "structure": {"cell": {"a": 5.8, "b": 5.871, "c": 10.058, "beta": 125.13}, "sites": [["Sr", "4e", 0.2596, 0.0406, 0.7502], ["Pb", "2a", 0, 0, 0], ["Sn", "2d", 0.5, 0, 0.5], ["O", "4e", 0.173, 0.0255, 0.2566], ["O", "4e", 0.2576, 0.7031, 0.0433], ["O", "4e", 0.3443, 0.2155, 0.0451]], "relaxed_in": "r²SCAN", "starting_structure": "a calculated one from the Alexandria database"}, "values": {"mean_charges_e": {"Sr": 1.63, "Pb": 2.14, "Sn": 2.55, "O": -1.32}, "mean_basin_volumes_Å3": {"Sr": 16.3, "Pb": 13.4, "Sn": 9.8, "O": 14.0}}, "ground_state": {"method": "r²SCAN", "program": "our DFT code", "energy_above_hull_meV_per_atom": 8, "magnetic_order": "none"}, "run_times": {"this_property": ["Our DFT code, r²SCAN single point with Bader charges (20 atoms, 150 k-points): 15 s on 16 vCPUs (Intel Xeon)."]}}